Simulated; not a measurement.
{"formula": "CuCrO2", "space_group": "R-3m", "property": "the optical frequencies, with the atoms that move in each", "method": {"name": "lattice dynamics at Γ, starting from the crystal as relaxed in r²SCAN", "program": "our DFT code", "run_in": "r²SCAN", "as_run": ["Our DFT code calculated the vibrations at Γ from displacements in r²SCAN, for the relaxed crystal, in its magnetic order and averaged over that order's domains."], "in_general": "The harmonic frequencies at the zone centre of the primitive cell are calculated in the ground state's own method and magnetic order, for a metal or an insulator. They leave out the longitudinal shift, anharmonicity and the rest of the zone, so they can't show that a crystal is stable. Against 15 or more crystals' measurements, r²SCAN's and HSE06's highest frequency was typically 2 or 3% off, more if soft. Our DFT code gives the force constants, or VASP the forces on displaced atoms, from which our own scripts take them. The scripts impose the crystal's symmetry and the acoustic sum rule, and find the modes."}, "notes": ["Our DFT code calculated the vibrations at Γ from displacements in r²SCAN, for the relaxed crystal, in its magnetic order and averaged over that order's domains."], "values": {"lowest_optical_vibration_at_Γ_in_cm⁻¹": 144, "highest_vibration_at_Γ_without_the_longitudinal_shift_in_cm⁻¹": 700}, "structure": {"cell": {"a": 2.959, "c": 17.124}, "sites": [["Cu", "3a", 0, 0, 0], ["Cr", "3b", 0, 0, 0.5], ["O", "6c", 0, 0, 0.1073]], "relaxed_in": "r²SCAN", "starting_structure": "a measured one from the Crystallography Open Database"}, "notes_on_the_results": {"notes": ["Optical vibrations at Γ in cm⁻¹, each with the element that has the largest share of its kinetic energy: 144 (×2, 56% Cu), 379 (52% Cr), 455 (×2, 100% O), 502 (×2, 68% O), 688 (78% O), 700 (100% O). In a polar crystal these are the transverse frequencies.", "Each element's frequency in cm⁻¹, if one of its atoms moved in every primitive cell, all in step, with the other atoms held, as a root mean square over sites and directions: Cu 216, Cr 320 and O 519. That leaves out the forces between an atom and its own copies, the nearest 3.0 Å away, so an atom that moved alone could be far faster. The root mean square of all the frequencies at Γ, with the three acoustic ones as zero, is 415 cm⁻¹."]}, "run_times": {"this_calculation": ["Our DFT code, r²SCAN finite-difference Γ-point phonons with their ground state (16 atoms, 90 k-points, spin-polarised): 11 min on 16 vCPUs (AMD EPYC)."]}}